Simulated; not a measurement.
{"material": "Si₀.₅Ge₀.₅/Si₀.₃₁₂₅Ge₀.₆₈₇₅ on Si₀.₇₅Ge₀.₂₅(001)", "family": "junctions of silicon, germanium and tin", "design": {"substrate": "Si0.75Ge0.25", "face": "001", "first": "Si0.5Ge0.5", "second": "Si0.3125Ge0.6875"}, "junction": "Si₀.₅Ge₀.₅/Si₀.₃₁₂₅Ge₀.₆₈₇₅ on Si₀.₇₅Ge₀.₂₅(001)", "substrate": "Si0.75Ge0.25", "face": "001", "method": "VASP. Each layer is strained to the substrate's lattice and relaxed in r²SCAN+rVV10. Its band edges are HSE06's, plus the shift that spin–orbit coupling gives the valence edge in r²SCAN. A superlattice of the two, relaxed in r²SCAN, lines them up. An alloy's conduction edge is the centre of its lowest unfolded valley. Its valence edge comes from the centre of its cell's three top levels, split again by the standard three-band formula, with its parents' calculated splitting under this strain and the cell's own strength of spin–orbit coupling.", "check_against_measurements": {"summary": "Against 19 measured junctions on (001), the barrier for holes missed by 0.10 eV on average, which passed narrowly. Most were measured by only one laboratory each, 17 have pure silicon as one side, and only three differ in tin, by up to 10%. The four barriers for electrons all join silicon to alloys with at most 35% germanium, so those in germanium-rich or tin alloys are unchecked, as are junctions of germanium with its tin alloys, the (110) face and the gaps.", "properties": {"barrier for holes": {"bar": "met", "least_change_taken_as_resolved": "0.2 eV"}, "barrier for electrons": {"bar": "missed, with only four measured junctions against the six needed, though those were 0.05 eV off on average", "least_change_taken_as_resolved": "0.2 eV"}}}, "limits": "The atoms are at rest and the interfaces abrupt. Each layer is taken as coherent and uniform, whether or not it could be grown so. This method's gaps are mostly too small, by up to about 0.3 eV in cubic III–V compounds, 0.5 in cubic II–VI ones and 0.9 in ZnO, so it can close a narrow gap that is really open. Against the centre of the top levels in cells of 256 atoms, in r²SCAN without spin–orbit coupling, an alloy's valence edge was mostly within 0.04 eV, but up to 0.12 too low in alloys of very unlike anions, whose highest, partly localised level lay up to 0.18 above it. The small cell also mixes the valleys, so the conduction edge can lie 0.3 eV above the cell's lowest level, and is then uncertain by about 0.1.", "definition": "A barrier is the step in energy that a carrier meets in passing from the first layer into the second, as the mean of the superlattice's two interfaces. For electrons it is the second layer's conduction edge less the first's, and for holes the first layer's valence edge less the second's.", "barriers_eV": {"HSE06": {"electrons": 0.067, "holes": -0.183}, "HSE06 with spin–orbit coupling": {"electrons": 0.067, "holes": -0.198}}, "alignment_as_calculated": "of type II, with electrons in the first layer and holes in the second, whose edges lie 0.70 eV apart, though its smaller barrier is near enough to zero for the method's error to change the type", "first_layer": {"material": "Si0.5Ge0.5", "cell": "one special quasirandom structure of 32 atoms", "unstrained_a_by_Vegards_law_A": 5.541, "mean_strain_in_plane_percent": -0.99, "strain_along_growth_axis_percent": 0.48, "mean_tensile_stress_in_plane_GPa": -1.4, "mean_bond_lengths_A": {"Ge–Ge": 2.429, "Si–Ge": 2.387, "Si–Si": 2.349}, "band_gap_eV": {"HSE06": 0.961, "HSE06 with spin–orbit coupling": 0.902}, "HSE06_valleys_above_conduction_edge_eV": {"Δ": [0.0, 0.0, 0.11], "X": [0.15, 0.15, 0.23], "L": [0.51, 0.51, 0.51, 0.51], "Γ": [1.64]}, "splitting_of_top_two_valence_bands_from_its_parents_under_this_strain_eV": 0.067, "small_cells_own_highest_level_above_the_valence_edge_eV": 0.002, "structure_before_relaxing": {"cell_A": [[7.758, 0.0, 0.0], [0.0, 7.758, 0.0], [0.0, 0.0, 11.186]], "symbols": ["Ge", "Si", "Ge", "Ge", "Ge", "Ge", "Si", "Ge", "Si", "Si", "Si", "Ge", "Si", "Ge", "Ge", "Ge", "Ge", "Si", "Si", "Si", "Ge", "Ge", "Ge", "Si", "Si", "Si", "Ge", "Si", "Si", "Ge", "Si", "Si"], "positions_A": [[0.0, 0.0, 0.699], [1.94, 0.0, 2.097], [1.94, 1.94, 3.496], [0.0, 1.94, 4.894], [0.0, 0.0, 6.292], [1.94, 0.0, 7.691], [1.94, 1.94, 9.089], [0.0, 1.94, 10.487], [0.0, 3.879, 0.699], [1.94, 3.879, 2.097], [1.94, 5.819, 3.496], [0.0, 5.819, 4.894], [0.0, 3.879, 6.292], [1.94, 3.879, 7.691], [1.94, 5.819, 9.089], [0.0, 5.819, 10.487], [3.879, 0.0, 0.699], [5.819, 0.0, 2.097], [5.819, 1.94, 3.496], [3.879, 1.94, 4.894], [3.879, 0.0, 6.292], [5.819, 0.0, 7.691], [5.819, 1.94, 9.089], [3.879, 1.94, 10.487], [3.879, 3.879, 0.699], [5.819, 3.879, 2.097], [5.819, 5.819, 3.496], [3.879, 5.819, 4.894], [3.879, 3.879, 6.292], [5.819, 3.879, 7.691], [5.819, 5.819, 9.089], [3.879, 5.819, 10.487]]}, "structure_after_relaxing": {"cell_A": [[7.758, 0.0, 0.0], [0.0, 7.758, 0.0], [0.0, 0.0, 11.135]], "symbols": ["Ge", "Si", "Ge", "Ge", "Ge", "Ge", "Si", "Ge", "Si", "Si", "Si", "Ge", "Si", "Ge", "Ge", "Ge", "Ge", "Si", "Si", "Si", "Ge", "Ge", "Ge", "Si", "Si", "Si", "Ge", "Si", "Si", "Ge", "Si", "Si"], "positions_A": [[0.0, 0.0, 0.753], [1.957, -0.028, 2.114], [1.97, 1.954, 3.453], [-0.03, 1.97, 4.85], [0.0, -0.0, 6.267], [1.957, 0.031, 7.685], [1.97, 1.958, 9.073], [0.031, 1.97, 10.462], [0.0, 3.879, 0.748], [1.954, 3.907, 2.062], [1.97, 5.803, 3.454], [0.03, 5.788, 4.85], [-0.0, 3.879, 6.264], [1.954, 3.849, 7.626], [1.969, 5.802, 9.074], [-0.031, 5.788, 10.462], [3.879, 0.0, 0.694], [5.802, 0.028, 2.114], [5.788, 1.955, 3.454], [3.906, 1.969, 4.85], [3.879, -0.0, 6.208], [5.801, -0.031, 7.685], [5.789, 1.956, 9.074], [3.851, 1.969, 10.46], [3.879, 3.879, 0.695], [5.804, 3.852, 2.062], [5.789, 5.804, 3.453], [3.852, 5.789, 4.85], [3.879, 3.879, 6.211], [5.804, 3.909, 7.626], [5.789, 5.801, 9.073], [3.907, 5.789, 10.46]]}}, "second_layer": {"material": "Si0.3125Ge0.6875", "cell": "one special quasirandom structure of 32 atoms", "unstrained_a_by_Vegards_law_A": 5.582, "mean_strain_in_plane_percent": -1.72, "strain_along_growth_axis_percent": 1.06, "mean_tensile_stress_in_plane_GPa": -2.7, "mean_bond_lengths_A": {"Ge–Ge": 2.422, "Si–Ge": 2.383, "Si–Si": 2.348}, "band_gap_eV": {"HSE06": 0.845, "HSE06 with spin–orbit coupling": 0.771}, "HSE06_valleys_above_conduction_edge_eV": {"Δ": [0.0, 0.0, 0.23], "X": [0.13, 0.13, 0.32], "L": [0.34, 0.35, 0.35, 0.35], "Γ": [1.2]}, "splitting_of_top_two_valence_bands_from_its_parents_under_this_strain_eV": 0.1, "small_cells_own_highest_level_above_the_valence_edge_eV": -0.002, "structure_before_relaxing": {"cell_A": [[7.758, 0.0, 0.0], [0.0, 7.758, 0.0], [0.0, 0.0, 11.348]], "symbols": ["Si", "Si", "Ge", "Ge", "Si", "Ge", "Si", "Si", "Si", "Ge", "Ge", "Ge", "Ge", "Ge", "Si", "Ge", "Ge", "Ge", "Ge", "Si", "Ge", "Ge", "Ge", "Ge", "Ge", "Ge", "Ge", "Ge", "Ge", "Ge", "Si", "Si"], "positions_A": [[0.0, 0.0, 0.709], [1.94, 0.0, 2.128], [1.94, 1.94, 3.546], [0.0, 1.94, 4.965], [0.0, 0.0, 6.383], [1.94, 0.0, 7.801], [1.94, 1.94, 9.22], [0.0, 1.94, 10.638], [0.0, 3.879, 0.709], [1.94, 3.879, 2.128], [1.94, 5.819, 3.546], [0.0, 5.819, 4.965], [0.0, 3.879, 6.383], [1.94, 3.879, 7.801], [1.94, 5.819, 9.22], [0.0, 5.819, 10.638], [3.879, 0.0, 0.709], [5.819, 0.0, 2.128], [5.819, 1.94, 3.546], [3.879, 1.94, 4.965], [3.879, 0.0, 6.383], [5.819, 0.0, 7.801], [5.819, 1.94, 9.22], [3.879, 1.94, 10.638], [3.879, 3.879, 0.709], [5.819, 3.879, 2.128], [5.819, 5.819, 3.546], [3.879, 5.819, 4.965], [3.879, 3.879, 6.383], [5.819, 3.879, 7.801], [5.819, 5.819, 9.22], [3.879, 5.819, 10.638]]}, "structure_after_relaxing": {"cell_A": [[7.758, 0.0, 0.0], [0.0, 7.758, 0.0], [0.0, 0.0, 11.282]], "symbols": ["Si", "Si", "Ge", "Ge", "Si", "Ge", "Si", "Si", "Si", "Ge", "Ge", "Ge", "Ge", "Ge", "Si", "Ge", "Ge", "Ge", "Ge", "Si", "Ge", "Ge", "Ge", "Ge", "Ge", "Ge", "Ge", "Ge", "Ge", "Ge", "Si", "Si"], "positions_A": [[0.028, 0.024, 0.695], [1.918, 0.001, 2.084], [1.958, 1.91, 3.515], [0.003, 1.91, 4.964], [0.005, -0.007, 6.37], [1.913, 0.003, 7.79], [1.905, 1.935, 9.192], [0.03, 1.935, 10.604], [0.006, 3.855, 0.673], [1.914, 3.878, 2.088], [1.924, 5.848, 3.49], [0.009, 5.85, 4.958], [0.008, 3.887, 6.365], [1.939, 3.876, 7.813], [1.956, 5.823, 9.186], [0.004, 5.822, 10.583], [3.849, -0.03, 0.69], [5.841, 0.005, 2.078], [5.799, 1.936, 3.537], [3.874, 1.935, 4.93], [3.874, 0.026, 6.347], [5.844, -0.023, 7.765], [5.856, 1.931, 9.199], [3.851, 1.931, 10.555], [3.876, 3.909, 0.665], [5.847, 3.874, 2.082], [5.835, 5.822, 3.514], [3.87, 5.822, 4.924], [3.869, 3.851, 6.342], [5.817, 3.902, 7.79], [5.802, 5.829, 9.191], [3.875, 5.829, 10.534]]}}, "superlattice_before_relaxing": {"cell_A": [[7.758, 0.0, 0.0], [0.0, 7.758, 0.0], [0.0, 0.0, 33.626]], "symbols": ["Ge", "Si", "Ge", "Ge", "Ge", "Ge", "Si", "Ge", "Si", "Si", "Si", "Ge", "Si", "Ge", "Ge", "Ge", "Ge", "Si", "Si", "Si", "Ge", "Ge", "Ge", "Si", "Si", "Si", "Ge", "Si", "Si", "Ge", "Si", "Si", "Ge", "Si", "Ge", "Ge", "Si", "Si", "Si", "Ge", "Ge", "Si", "Si", "Si", "Si", "Si", "Ge", "Si", "Si", "Si", "Ge", "Ge", "Si", "Ge", "Si", "Si", "Si", "Ge", "Ge", "Ge", "Ge", "Ge", "Si", "Ge", "Ge", "Ge", "Ge", "Si", "Ge", "Ge", "Ge", "Ge", "Ge", "Ge", "Ge", "Ge", "Ge", "Ge", "Si", "Si", "Si", "Si", "Ge", "Ge", "Si", "Ge", "Ge", "Ge", "Ge", "Ge", "Ge", "Si", "Ge", "Ge", "Ge", "Ge"], "positions_A": [[0.0, 0.0, 0.753], [1.957, 7.731, 2.114], [1.97, 1.954, 3.453], [7.728, 1.97, 4.85], [0.0, 0.0, 6.267], [1.957, 0.031, 7.685], [1.97, 1.958, 9.073], [0.031, 1.97, 10.462], [0.0, 3.879, 0.748], [1.954, 3.907, 2.062], [1.97, 5.803, 3.454], [0.03, 5.788, 4.85], [7.758, 3.879, 6.264], [1.954, 3.849, 7.626], [1.969, 5.802, 9.074], [7.727, 5.788, 10.462], [3.879, 0.0, 0.694], [5.802, 0.028, 2.114], [5.788, 1.955, 3.454], [3.906, 1.969, 4.85], [3.879, 0.0, 6.208], [5.801, 7.728, 7.685], [5.789, 1.956, 9.074], [3.851, 1.969, 10.46], [3.879, 3.879, 0.695], [5.804, 3.852, 2.062], [5.789, 5.804, 3.453], [3.852, 5.789, 4.85], [3.879, 3.879, 6.211], [5.804, 3.909, 7.626], [5.789, 5.801, 9.073], [3.907, 5.789, 10.46], [0.0, 0.0, 11.888], [1.957, 7.731, 13.25], [1.97, 1.954, 14.589], [7.728, 1.97, 15.986], [0.0, 3.879, 11.884], [1.954, 3.907, 13.197], [1.97, 5.803, 14.589], [0.03, 5.788, 15.986], [3.879, 0.0, 11.829], [5.802, 0.028, 13.25], [5.788, 1.955, 14.589], [3.906, 1.969, 15.985], [3.879, 3.879, 11.83], [5.804, 3.852, 13.197], [5.789, 5.804, 14.589], [3.852, 5.789, 15.985], [0.028, 0.024, 17.398], [1.918, 0.001, 18.788], [1.958, 1.91, 20.218], [0.003, 1.91, 21.668], [0.005, 7.751, 23.073], [1.913, 0.003, 24.493], [1.905, 1.935, 25.895], [0.03, 1.935, 27.307], [0.006, 3.855, 17.376], [1.914, 3.878, 18.791], [1.924, 5.848, 20.193], [0.009, 5.85, 21.661], [0.008, 3.887, 23.068], [1.939, 3.876, 24.516], [1.956, 5.823, 25.889], [0.004, 5.822, 27.286], [3.849, 7.729, 17.393], [5.841, 0.005, 18.781], [5.799, 1.936, 20.24], [3.874, 1.935, 21.633], [3.874, 0.026, 23.05], [5.844, 7.736, 24.468], [5.856, 1.931, 25.902], [3.851, 1.931, 27.258], [3.876, 3.909, 17.369], [5.847, 3.874, 18.785], [5.835, 5.822, 20.217], [3.87, 5.822, 21.627], [3.869, 3.851, 23.045], [5.817, 3.902, 24.493], [5.802, 5.829, 25.894], [3.875, 5.829, 27.238], [0.028, 0.024, 28.68], [1.918, 0.001, 30.069], [1.958, 1.91, 31.5], [0.003, 1.91, 32.95], [0.006, 3.855, 28.658], [1.914, 3.878, 30.073], [1.924, 5.848, 31.475], [0.009, 5.85, 32.943], [3.849, 7.729, 28.675], [5.841, 0.005, 30.063], [5.799, 1.936, 31.522], [3.874, 1.935, 32.915], [3.876, 3.909, 28.651], [5.847, 3.874, 30.067], [5.835, 5.822, 31.499], [3.87, 5.822, 32.909]]}, "superlattice_after_relaxing": {"cell_A": [[7.758, 0.0, 0.0], [0.0, 7.758, 0.0], [0.0, 0.0, 33.626]], "symbols": ["Ge", "Si", "Ge", "Ge", "Ge", "Ge", "Si", "Ge", "Si", "Si", "Si", "Ge", "Si", "Ge", "Ge", "Ge", "Ge", "Si", "Si", "Si", "Ge", "Ge", "Ge", "Si", "Si", "Si", "Ge", "Si", "Si", "Ge", "Si", "Si", "Ge", "Si", "Ge", "Ge", "Si", "Si", "Si", "Ge", "Ge", "Si", "Si", "Si", "Si", "Si", "Ge", "Si", "Si", "Si", "Ge", "Ge", "Si", "Ge", "Si", "Si", "Si", "Ge", "Ge", "Ge", "Ge", "Ge", "Si", "Ge", "Ge", "Ge", "Ge", "Si", "Ge", "Ge", "Ge", "Ge", "Ge", "Ge", "Ge", "Ge", "Ge", "Ge", "Si", "Si", "Si", "Si", "Ge", "Ge", "Si", "Ge", "Ge", "Ge", "Ge", "Ge", "Ge", "Si", "Ge", "Ge", "Ge", "Ge"], "positions_A": [[-0.001, 0.005, 0.762], [1.957, 7.741, 2.118], [1.968, 1.956, 3.462], [7.724, 1.972, 4.852], [-0.0, -0.002, 6.264], [1.958, 0.031, 7.685], [1.972, 1.96, 9.074], [0.031, 1.974, 10.461], [0.006, 3.874, 0.734], [1.955, 3.895, 2.055], [1.973, 5.801, 3.441], [0.033, 5.786, 4.841], [7.759, 3.881, 6.262], [1.955, 3.849, 7.624], [1.971, 5.8, 9.075], [7.726, 5.785, 10.46], [3.879, 0.026, 0.703], [5.801, 0.027, 2.118], [5.79, 1.958, 3.448], [3.91, 1.971, 4.847], [3.88, -0.001, 6.204], [5.801, 7.726, 7.685], [5.788, 1.958, 9.073], [3.853, 1.973, 10.466], [3.873, 3.854, 0.68], [5.803, 3.85, 2.044], [5.786, 5.799, 3.447], [3.85, 5.786, 4.843], [3.879, 3.88, 6.208], [5.804, 3.911, 7.624], [5.787, 5.799, 9.074], [3.908, 5.786, 10.465], [0.0, -0.0, 11.877], [1.952, 7.727, 13.239], [1.964, 1.947, 14.576], [7.739, 1.939, 15.998], [-0.002, 3.88, 11.887], [1.949, 3.911, 13.203], [1.96, 5.811, 14.593], [0.03, 5.819, 16.015], [3.88, -0.001, 11.828], [5.807, 0.029, 13.24], [5.797, 1.942, 14.596], [3.898, 1.943, 15.964], [3.882, 3.88, 11.844], [5.81, 3.851, 13.214], [5.799, 5.818, 14.592], [3.854, 5.816, 15.968], [0.024, 0.009, 17.404], [1.927, 0.016, 18.77], [1.957, 1.907, 20.222], [0.001, 1.908, 21.669], [0.006, 7.748, 23.071], [1.911, 0.003, 24.494], [1.903, 1.932, 25.899], [0.032, 1.932, 27.313], [0.001, 3.871, 17.391], [1.92, 3.864, 18.785], [1.934, 5.852, 20.171], [0.015, 5.852, 21.647], [0.009, 3.89, 23.065], [1.938, 3.876, 24.522], [1.955, 5.826, 25.894], [0.004, 5.825, 27.291], [3.851, 7.762, 17.352], [5.831, 0.001, 18.773], [5.799, 1.934, 20.237], [3.875, 1.934, 21.634], [3.873, 0.027, 23.053], [5.846, 7.733, 24.468], [5.859, 1.928, 25.905], [3.849, 1.926, 27.262], [3.88, 3.877, 17.352], [5.84, 3.878, 18.789], [5.823, 5.825, 20.22], [3.864, 5.823, 21.631], [3.868, 3.85, 23.048], [5.818, 3.904, 24.496], [5.803, 5.831, 25.898], [3.875, 5.834, 27.239], [0.03, 0.023, 28.691], [1.914, -0.004, 30.088], [1.961, 1.92, 31.497], [0.011, 1.959, 32.947], [0.007, 3.855, 28.657], [1.916, 3.884, 30.069], [1.92, 5.839, 31.497], [-0.003, 5.799, 32.966], [3.848, 7.726, 28.689], [5.845, 0.008, 30.079], [5.796, 1.947, 31.532], [3.867, 1.958, 32.925], [3.875, 3.912, 28.643], [5.844, 3.872, 30.059], [5.838, 5.812, 31.499], [3.882, 5.798, 32.918]]}, "run_times": ["r²SCAN+rVV10 relaxation of a strained layer in VASP, 2 runs (32 atoms): 1,188 to 2,007 s each on 16 vCPUs (AMD EPYC, Intel Xeon).", "r²SCAN and HSE06 levels of a strained layer in VASP, 2 runs (32 atoms): 1,405 to 2,650 s each on 16 vCPUs (AMD EPYC, Intel Xeon).", "r²SCAN levels of a strained layer, without and with spin–orbit coupling, in VASP, 2 runs (32 atoms): 678 to 1,078 s each on 16 vCPUs (AMD EPYC).", "r²SCAN relaxation of the superlattice in VASP (96 atoms): 855 s on 60 vCPUs (AMD EPYC)."]}